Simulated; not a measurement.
{"formula": "ZnMn3O7", "space_group": "R-3", "property": "dielectric response", "method": {"name": "r²SCAN+U (U = 1.7 eV on Mn) finite displacements for the vibrations and the Born charges, by forces and Berry phases, and HSE06 perturbation theory for the electronic permittivity, at 0 K, in its magnetic order", "program": "dft", "known_error": "In our tests of this method on magnetic insulators in which HSE06 gave a value, most of them with a U, the electronic permittivity was typically 5% from the measured one (12 crystals, whose mean errors reached 10%), and the static one typically 7% (15, many measured at room temperature, whose mean errors reached 21%)."}, "notes": ["Perturbation theory here doesn't take r²SCAN with spin, so the electronic permittivity is HSE06's, on the same structure.", "The indices and the reflectance, at normal incidence, hold well below the gap and above the vibrations, and the polarisability is by Clausius and Mossotti's relation. A single permittivity is a mean over directions, and the single index and the reflectance follow from the mean electronic permittivity. The principal indices are listed lowest first, and the birefringence is their spread.", "Tensors have x along a and y in the plane of a and b, and a Born tensor is that of the atom at its site's listed position, with a row for each direction of the field. An element's sites are numbered in the structure's order.", "The listed frequencies are harmonic, at Γ and transverse, with each degenerate set given once. Stability away from Γ wasn't calculated.", "The remaining notes are on the crystal's structure and ground state.", "In our tests on oxides, the gap in r²SCAN with a U missed measured ones by 0.5 eV on average, and was about as often too wide as too narrow.", "r²SCAN+U can choose the wrong magnetic order, or give one to a crystal that really has none."], "values": {"static_permittivity": 12.6, "electronic_permittivity": 5.68, "ionic_permittivity": 6.92, "refractive_index": 2.38, "principal_refractive_indices": [1.855, 2.607, 2.607], "birefringence": 0.752, "reflectance_below_the_gap": 0.167, "electronic_polarisability_Å3_per_formula_unit": 17.1, "static_permittivity_tensor": [[16.0, 0, 0], [0, 16.0, 0], [0, 0, 5.8]], "electronic_permittivity_tensor": [[6.8, 0, 0], [0, 6.8, 0], [0, 0, 3.44]], "born_charges_e": [{"site": "Zn", "mean": 2.4, "tensor": [[2.17, 0.07, 0], [-0.07, 2.17, 0], [0, 0, 2.86]]}, {"site": "Mn", "mean": 4.03, "tensor": [[5.93, -0.16, 0.6], [-0.11, 4.68, -0.03], [0.43, -0.36, 1.48]]}, {"site": "O1", "mean": -2.22, "tensor": [[-2.47, 0.07, 0], [-0.07, -2.47, 0], [0, 0, -1.73]]}, {"site": "O2", "mean": -2.1, "tensor": [[-2.76, -0.05, 0.01], [-0.02, -2.85, 0.01], [0.06, -0.08, -0.69]]}, {"site": "O3", "mean": -1.99, "tensor": [[-3.02, -0.5, 0.24], [-0.48, -1.8, -0.7], [0.26, -0.43, -1.17]]}], "infrared_active_frequencies_cm-1": [173, 176, 199, 268, 311, 341, 379, 414, 454, 457, 485, 508, 519, 549, 606, 607, 612, 655, 662, 687], "permittivity_that_each_adds": [0.15, 0.52, 0.06, 0.02, 0.01, 0.09, 0.42, 0.0, 2.88, 0.0, 1.22, 0.92, 0.0, 0.32, 0.11, 0.01, 0.0, 0.05, 0.06, 0.08], "other_optical_frequencies_cm-1": [133, 155, 173, 239, 262, 274, 351, 400, 400, 413, 473, 478, 501, 512, 527, 529, 570, 576, 619, 638, 663, 708], "highest_polar_longitudinal_frequency_cm-1": 732}, "structure": {"cell": {"a": 7.561, "c": 14.253}, "sites": [["Zn", "6c", 0, 0, 0.1269], ["Mn", "18f", 0.0496, 0.2445, 0.6654], ["O", "6c", 0, 0, 0.2641], ["O", "18f", 0.0445, 0.2378, 0.4002], ["O", "18f", 0.0532, 0.2585, 0.9276]], "relaxed_in": "r²SCAN+U (U = 1.7 eV on Mn)", "starting_structure": "a calculated one from the Materials Project"}, "ground_state": {"method": "r²SCAN+U", "program": "dft", "energy_above_hull_meV_per_atom": 20, "magnetic_order": "ferromagnetic"}, "notes_on_the_results": {"notes": ["Of the 6.92 that the ions add to the mean permittivity, 2.88 comes from the vibration at 454 cm⁻¹ (kinetic energy 78% O and 22% Mn), 1.22 from that at 485 cm⁻¹ (81% O and 19% Mn) and 0.92 from that at 508 cm⁻¹ (86% O and 14% Mn). The lowest vibration that adds 0.1 or more is at 173 cm⁻¹ (64% Zn, 26% Mn and 11% O), and adds 0.15. The polar vibrations' mean frequency, weighted by what each adds and taken over inverse squares, is 366 cm⁻¹.", "The lowest optical vibration's kinetic energy is 73% Zn and 17% Mn, and the highest one's 90% O.", "The structure's symmetry forbids piezoelectricity.", "For comparison, the crystal was relaxed again and calculated wholly in PBEsol, with a U of 3.9 eV on Mn. Its volume there is 0.3% larger. That gives a mean electronic permittivity of 7.00 and a static one of 13.2, with the lowest vibration at 130 cm⁻¹. That relaxation, and any run in PBEsol with phonons or Berry phases, count in this record's times, but not in its values."]}, "run_times": {"this_property": ["r²SCAN+U finite-difference Γ-point phonons with their ground state (22 atoms, 81 k-points, spin-polarised): 10 min on 16 vCPUs (AMD EPYC).", "r²SCAN+U single point with Berry-phase polarisation, 23 runs (22 atoms, 5×5×5 k-mesh, spin-polarised): 63 s to 2.9 min each on 16 vCPUs (AMD EPYC), summing to 53 min.", "HSE06 single point (22 atoms, 3×3×3 k-mesh, spin-polarised): 32 s on 16 vCPUs (AMD EPYC).", "HSE06 DFPT permittivity and Born charges with their ground state (22 atoms, 3×3×3 k-mesh, spin-polarised): 10 min on 32 vCPUs (AMD EPYC).", "PBEsol+U single point (22 atoms, 50 k-points, spin-polarised): 13 s on 4 vCPUs (AMD EPYC).", "PBEsol+U single point (22 atoms, 162 k-points, spin-polarised): 21 s on 16 vCPUs (Intel Xeon).", "PBEsol+U relaxation (22 atoms, 50 k-points, spin-polarised, 6 steps): 13 s on 16 vCPUs (AMD EPYC).", "PBEsol+U single point with band energies, 3 runs (22 atoms, 162 k-points, spin-polarised): from 13 s (bands at 38 k-points) to 28 s (bands at 83 k-points) on 16 vCPUs (AMD EPYC), summing to 57 s.", "PBEsol+U DFPT Γ-point phonons, permittivity and Born charges with their ground state (22 atoms, 81 k-points, 200-point k-mesh for the field's response in a reduced basis, spin-polarised): 20 min on 16 vCPUs (AMD EPYC).", "Together these used 28 vCPU-hours."]}}